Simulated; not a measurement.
{"formula": "K2Cu2PdSe4", "space_group": "C2/m", "property": "band gap", "method": {"name": "HSE06, without phonons or spin–orbit coupling", "program": "dft", "known_error": "In our tests HSE06 closed several narrow gaps, of up to 0.3 eV, and an optical one of 0.75 eV. A zero can also be false where the real crystal has a lower symmetry."}, "notes": ["The calculation keeps the crystal's symmetry, so it could miss a gap that needs orbitals or charges to order, or atoms to pair."], "structure": {"cell": {"a": 14.743, "b": 3.93, "c": 7.504, "beta": 110.93}, "sites": [["K", "4i", 0.1337, 0, 0.5604], ["Cu", "4i", 0.3093, 0, 0.0164], ["Pd", "2a", 0, 0, 0], ["Se", "4i", 0.1889, 0, 0.1748], ["Se", "4i", 0.4802, 0, 0.2103]], "relaxed_in": "r²SCAN", "starting_structure": "a calculated one from the Alexandria database"}, "values": {"band_gap_eV": 0.0}, "ground_state": {"method": "r²SCAN", "program": "dft", "energy_above_hull_meV_per_atom": 69, "band_gap_eV": 0.0, "magnetic_order": "none"}, "run_times": {"this_property": ["HSE06 single point with band energies (9 atoms, 80 k-points, bands at 14 k-points): 36 s on 16 vCPUs (Intel Xeon).", "HSE06 single point (9 atoms, 80 k-points): 29 s on 16 vCPUs (Intel Xeon).", "Together these used 17 vCPU-minutes."]}}